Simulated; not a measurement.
{"material": "amorphous SiO₂/largely crystalline HfO₂ with an oxide layer of 75% Lu and 25% Pm", "family": "dipole layers between amorphous silica and largely crystalline hafnia", "design": {"dopant": "Pm", "codopant": "Lu", "share": 75}, "added_cations_1e14_per_cm2": {"Lu": 5.44, "Pm": 1.81}, "method": "Learned potentials made this structure. NEP89 quenched the two films, and PET-MAD relaxed them, and then, with every mass set to 25 u, melted the middle of the stack at 5000 K, held it at 3200 K for 4.5 ps, cooled it to 1400 K in 9 ps and then to 100 K, and relaxed it. r²SCAN in our DFT code at 500 eV (PAW, Γ point, dipole correction) then relaxed it for up to 12 steps, towards 0.12 eV/Å. Atoms tagged 0 stayed where the potentials put them, and those tagged 2 moved as one body. The undoped stacks' and crystalline oxides' values were calculated beforehand in our DFT code, with the same PAW files. A threshold shift is the vacuum step of a blank, which is the same stack with a layer of HfO₂, less this stack's. The learned potential is poor for open 4f shells, so it melted La in place of Pm, and only the DFT relaxation tells the two apart. There Pm is trivalent, with its 4f electrons held in the core, so their levels are left out of the gap.", "check_against_measurements": "This method missed its check: for six elements, differences between mean shifts were 0.32 V off, where 0.25 was allowed and predicting no change gives 0.44. That supports a large change's direction, and not its size. The other quantities are unchecked. No measured shift was compared for Lu. No measured shift was compared for Pm.", "limits": "There is no silicon channel, gate metal or fixed charge, and the layer was put at the interface by hand. The potentials have no explicit long-range electrostatics. PET-MAD's energies favour large dipoles more than r²SCAN's do, so it probably exaggerates differences between layers. The slab's free faces can set its gap. The melt's height is fixed by an assumed volume for each oxide, which the added thickness mostly repeats.", "note": "This is one small glass. Its step scatters from glass to glass by 0.6 to 1.2 V, depending on the layer, so only the mean of many is a prediction. A state's shares are as our DFT code divides it among the atoms, and another division would give other shares.", "caution": "Some of these results are doubtful; see the notes after them.", "zero_of_the_shifts": "The blank only adds HfO₂ to HfO₂, which should shift nothing, yet its vacuum step lies 0.26 ± 0.05 V from that of the stack with no layer, for an unknown cause. So the zero of these shifts is unsure by about that much, and those from the blank were mostly more negative than the measured ones.", "threshold_shift_of_all_cells_V": {"mean": -0.288, "standard_error": 0.068, "cells": 128, "mean_from_the_stack_with_no_layer": -0.024}, "r2SCAN": {"vacuum_step_hafnia_less_silica_eV": -1.264, "slab_gap_eV": 3.593, "highest_filled_state_shares": {"O": 0.93, "Si": 0.0, "Hf": 0.02, "Lu": 0.04, "Pm": 0.0}, "lowest_empty_state_shares": {"O": 0.44, "Si": 0.0, "Hf": 0.55, "Lu": 0.0, "Pm": 0.0}, "threshold_shift_V": -0.354, "largest_force_left_eV_per_angstrom": 0.049, "dopants": {"Lu": {"effective_coordination_number": 5.08, "oxygen_bond_angstrom": 2.192, "share_of_its_oxygens_on_Si": 0.38, "share_of_its_oxygens_on_Hf": 0.69}, "Pm": {"effective_coordination_number": 4.62, "oxygen_bond_angstrom": 2.33, "share_of_its_oxygens_on_Si": 0.2, "share_of_its_oxygens_on_Hf": 0.7}}, "Si_O_Si_bridges": 43, "oxygens_on_one_Si": 10, "O_O_bonds": 0}, "structure_from_the_learned_potentials": {"cell_angstrom": [10.5, 10.5, 29.0], "elements": "O O O O Si O Si O O O O O Si O O Si Si Si O Si Si O O O Si O Si O O Si O O O Si O O O O O Si Si O O Si O O O O O Si Si O O O O O O Si Si O Si O O O Si Si O O Si O O Si O O Hf Hf O O O O O O O O O Hf Hf O Hf O Hf Hf Hf Hf O O Hf O Hf O O O O O O O O Hf Hf O Hf Hf Hf O O O Hf O O O O O O Hf O Hf O O O O O O Hf Hf O O O Hf O O O O Hf Hf Lu O O Lu O O O Lu O O O O Pm O Lu O Lu Pm Lu O", "tags": "10110000110111101011100100001110110111110001000101110100000011100101001011211212112221121211122221221211121222221122222121121111121221211112221211111111111111111111", "positions_angstrom": [[5.244, 5.904, 10.027], [8.443, 6.073, 7.716], [3.114, 1.636, 13.283], [5.12, 9.71, 11.868], [9.724, 2.888, 8.198], [2.887, 0.908, 7.902], [4.263, 3.494, 6.87], [10.034, 6.24, 5.706], [0.928, 9.255, 9.904], [10.288, 10.074, 12.166], [4.219, 4.968, 6.203], [10.347, 6.61, 9.87], [3.533, 1.781, 9.181], [6.95, 7.22, 17.713], [3.503, 4.097, 12.402], [7.697, 0.242, 5.727], [10.393, 5.227, 15.347], [8.454, 5.959, 6.083], [7.549, 1.423, 11.556], [10.44, 3.972, 12.472], [2.734, 2.733, 12.148], [3.634, 6.554, 8.065], [2.22, 6.694, 5.9], [9.142, 3.532, 11.657], [1.938, 1.7, 6.816], [7.77, 4.581, 5.493], [6.352, 8.117, 5.987], [4.83, 7.526, 5.842], [7.953, 5.917, 10.176], [5.132, 9.761, 10.208], [6.882, 3.646, 10.27], [3.028, 2.708, 6.114], [8.917, 8.857, 8.942], [9.175, 5.732, 9.134], [8.655, 2.882, 7.01], [9.02, 2.096, 9.45], [4.316, 8.433, 9.766], [1.035, 2.724, 12.49], [2.778, 2.184, 10.578], [8.114, 2.653, 10.724], [7.491, 9.409, 8.37], [9.236, 10.458, 5.284], [0.541, 7.594, 7.801], [0.964, 9.194, 11.516], [6.641, 9.567, 5.255], [3.904, 3.24, 8.462], [10.012, 4.357, 8.832], [6.698, 9.659, 9.779], [6.643, 8.289, 7.57], [3.981, 6.828, 9.6], [6.586, 5.211, 10.734], [2.452, 9.686, 11.927], [7.672, 0.173, 7.361], [0.822, 7.653, 11.99], [0.144, 10.117, 7.568], [0.609, 8.67, 5.4], [5.844, 3.1, 6.699], [0.024, 8.908, 8.649], [0.727, 7.261, 6.201], [7.322, 1.73, 5.175], [1.061, 6.438, 10.934], [10.04, 4.389, 13.97], [2.582, 6.506, 10.384], [1.306, 0.767, 5.643], [0.179, 10.134, 5.938], [3.799, 9.165, 12.722], [0.671, 2.4, 7.616], [0.814, 5.086, 11.732], [3.73, 6.478, 6.467], [7.495, 7.1, 5.441], [4.653, 0.692, 9.657], [7.357, 3.101, 6.081], [7.865, 8.835, 14.664], [5.706, 3.91, 17.825], [7.462, 7.143, 23.397], [2.539, 4.265, 20.039], [1.49, 1.357, 15.56], [8.61, 1.893, 23.825], [0.97, 5.395, 19.96], [8.936, 3.644, 22.012], [0.477, 0.898, 17.998], [10.287, 9.341, 20.072], [3.36, 5.39, 23.822], [0.962, 3.64, 21.819], [0.923, 8.892, 23.777], [1.366, 0.618, 19.874], [7.754, 1.65, 15.697], [8.611, 8.891, 23.825], [6.355, 3.411, 19.637], [6.21, 3.645, 21.812], [3.862, 1.162, 15.169], [6.052, 0.136, 19.682], [3.916, 8.82, 17.911], [7.462, 3.643, 23.398], [3.366, 8.897, 23.821], [6.169, 8.894, 23.766], [4.802, 8.895, 22.292], [7.447, 1.702, 19.325], [10.053, 8.894, 22.303], [3.365, 1.894, 23.821], [4.344, 6.802, 18.275], [3.681, 3.643, 22.004], [8.153, 0.284, 17.018], [5.491, 10.141, 17.857], [2.768, 4.53, 18.108], [3.686, 7.144, 22.012], [8.09, 3.372, 16.517], [4.801, 1.895, 22.291], [7.465, 0.142, 23.398], [0.921, 1.895, 23.78], [10.053, 1.894, 22.304], [2.215, 3.642, 23.402], [9.04, 0.218, 18.924], [9.021, 5.951, 15.995], [8.934, 7.146, 22.007], [6.165, 5.394, 23.769], [2.215, 7.143, 23.402], [6.212, 7.142, 21.81], [0.964, 7.146, 21.818], [7.302, 5.222, 19.299], [3.685, 0.146, 22.005], [2.118, 8.142, 17.025], [2.341, 9.518, 19.152], [2.22, 0.143, 23.403], [0.753, 9.405, 14.839], [5.924, 6.836, 19.482], [4.663, 8.288, 16.091], [2.219, 2.378, 19.466], [10.065, 1.56, 20.217], [0.917, 5.398, 23.77], [3.214, 0.092, 16.806], [8.607, 5.396, 23.821], [4.799, 5.393, 22.294], [4.202, 4.858, 16.732], [6.169, 1.896, 23.765], [5.012, 8.766, 20.046], [4.987, 1.931, 20.192], [1.247, 10.05, 16.694], [3.654, 9.775, 14.195], [8.938, 0.143, 22.012], [0.964, 0.142, 21.822], [6.213, 0.142, 21.812], [7.344, 5.175, 16.989], [10.049, 5.396, 22.297], [2.732, 7.706, 15.015], [6.399, 5.396, 12.296], [3.843, 7.554, 12.974], [1.704, 2.788, 17.196], [3.632, 2.996, 16.061], [0.694, 6.594, 14.943], [10.091, 8.878, 17.37], [6.626, 8.95, 16.439], [7.653, 9.501, 19.551], [3.374, 5.73, 15.153], [4.7, 5.149, 20.229], [5.937, 5.329, 15.624], [0.82, 7.544, 19.082], [0.536, 4.255, 16.414], [0.591, 0.889, 13.748], [9.002, 1.152, 14.206], [9.665, 8.046, 15.468], [7.859, 10.104, 12.681], [4.648, 5.533, 13.403], [5.911, 1.086, 15.116]]}, "structure_after_r2SCAN": {"cell_angstrom": [10.5, 10.5, 29.0], "elements": "O O O O Si O Si O O O O O Si O O Si Si Si O Si Si O O O Si O Si O O Si O O O Si O O O O O Si Si O O Si O O O O O Si Si O O O O O O Si Si O Si O O O Si Si O O Si O O Si O O Hf Hf O O O O O O O O O Hf Hf O Hf O Hf Hf Hf Hf O O Hf O Hf O O O O O O O O Hf Hf O Hf Hf Hf O O O Hf O O O O O O Hf O Hf O O O O O O Hf Hf O O O Hf O O O O Hf Hf Lu O O Lu O O O Lu O O O O Pm O Lu O Lu Pm Lu O", "tags": "10110000110111101011100100001110110111110001000101110100000011100101001011211212112221121211122221221211121222221122222121121111121221211112221211111111111111111111", "positions_angstrom": [[5.285, 5.87, 10.001], [8.443, 6.073, 7.716], [3.183, 1.555, 13.256], [5.152, 9.687, 11.868], [9.724, 2.888, 8.198], [2.887, 0.908, 7.902], [4.263, 3.494, 6.87], [10.034, 6.24, 5.706], [0.965, 9.211, 9.887], [10.316, 9.96, 12.124], [4.219, 4.968, 6.203], [10.378, 6.594, 9.864], [3.556, 1.766, 9.173], [7.059, 7.156, 17.564], [3.584, 4.029, 12.411], [7.697, 0.242, 5.727], [10.46, 5.116, 15.272], [8.454, 5.959, 6.083], [7.524, 1.373, 11.513], [10.493, 3.877, 12.41], [2.804, 2.677, 12.148], [3.634, 6.554, 8.065], [2.22, 6.694, 5.9], [9.178, 3.442, 11.628], [1.938, 1.7, 6.816], [7.77, 4.581, 5.493], [6.352, 8.117, 5.987], [4.83, 7.526, 5.842], [7.98, 5.93, 10.172], [5.156, 9.742, 10.215], [6.933, 3.626, 10.218], [3.028, 2.708, 6.114], [8.92, 8.846, 8.936], [9.193, 5.737, 9.128], [8.655, 2.882, 7.01], [9.036, 2.058, 9.424], [4.351, 8.404, 9.775], [1.106, 2.65, 12.472], [2.816, 2.155, 10.573], [8.124, 2.592, 10.701], [7.491, 9.409, 8.37], [9.236, 10.458, 5.284], [0.541, 7.594, 7.801], [1.012, 9.09, 11.492], [6.641, 9.567, 5.255], [3.904, 3.24, 8.462], [10.012, 4.357, 8.832], [6.719, 9.651, 9.782], [6.643, 8.289, 7.57], [4.02, 6.802, 9.596], [6.63, 5.178, 10.698], [2.487, 9.607, 11.915], [7.672, 0.173, 7.361], [0.89, 7.556, 11.982], [0.144, 10.117, 7.568], [0.609, 8.67, 5.4], [5.844, 3.1, 6.699], [0.024, 8.908, 8.649], [0.727, 7.261, 6.201], [7.322, 1.73, 5.175], [1.108, 6.358, 10.901], [10.086, 4.313, 13.893], [2.629, 6.45, 10.369], [1.306, 0.767, 5.643], [0.179, 10.134, 5.938], [3.848, 9.094, 12.704], [0.671, 2.4, 7.616], [0.859, 4.976, 11.637], [3.73, 6.478, 6.467], [7.495, 7.1, 5.441], [4.667, 0.659, 9.631], [7.357, 3.101, 6.081], [7.944, 8.776, 14.548], [5.805, 3.839, 17.734], [7.61, 7.09, 23.301], [2.615, 4.201, 19.97], [1.549, 1.242, 15.515], [8.758, 1.84, 23.729], [1.075, 5.374, 19.866], [9.084, 3.591, 21.916], [0.574, 0.786, 17.934], [10.403, 9.281, 20.001], [3.508, 5.336, 23.726], [1.111, 3.587, 21.723], [1.072, 8.839, 23.682], [1.483, 0.513, 19.787], [7.844, 1.552, 15.588], [8.76, 8.838, 23.729], [6.47, 3.354, 19.543], [6.359, 3.592, 21.716], [3.947, 1.049, 15.133], [6.158, 0.071, 19.584], [4.017, 8.722, 17.85], [7.611, 3.59, 23.302], [3.514, 8.843, 23.725], [6.318, 8.841, 23.67], [4.95, 8.842, 22.196], [7.563, 1.638, 19.223], [10.202, 8.84, 22.207], [3.513, 1.84, 23.725], [4.488, 6.706, 18.184], [3.83, 3.59, 21.908], [8.282, 0.219, 16.916], [5.578, 10.065, 17.772], [2.841, 4.435, 18.043], [3.834, 7.09, 21.916], [8.144, 3.281, 16.374], [4.95, 1.842, 22.196], [7.614, 0.089, 23.302], [1.069, 1.841, 23.684], [10.201, 1.841, 22.208], [2.363, 3.588, 23.306], [9.136, 0.175, 18.85], [9.084, 5.836, 15.891], [9.083, 7.093, 21.911], [6.313, 5.341, 23.673], [2.363, 7.09, 23.307], [6.36, 7.088, 21.714], [1.112, 7.093, 21.722], [7.432, 5.15, 19.161], [3.833, 0.093, 21.909], [2.204, 8.034, 16.996], [2.445, 9.376, 19.123], [2.368, 0.09, 23.308], [0.816, 9.279, 14.778], [6.068, 6.77, 19.367], [4.73, 8.198, 16.014], [2.311, 2.297, 19.418], [10.192, 1.498, 20.133], [1.066, 5.344, 23.674], [3.279, -0.01, 16.767], [8.756, 5.343, 23.726], [4.947, 5.34, 22.198], [4.267, 4.746, 16.672], [6.317, 1.843, 23.669], [5.132, 8.697, 19.957], [5.112, 1.875, 20.096], [1.318, 9.936, 16.623], [3.661, 9.691, 14.176], [9.086, 0.09, 21.916], [1.112, 0.089, 21.727], [6.361, 0.089, 21.716], [7.408, 5.087, 16.862], [10.197, 5.343, 22.202], [2.761, 7.585, 14.97], [6.487, 5.344, 12.265], [3.932, 7.487, 12.94], [1.778, 2.678, 17.149], [3.708, 2.875, 16.024], [0.763, 6.484, 14.891], [10.186, 8.748, 17.312], [6.676, 8.9, 16.303], [7.757, 9.442, 19.451], [3.415, 5.626, 15.124], [4.856, 5.079, 20.136], [5.989, 5.206, 15.491], [0.918, 7.533, 19.004], [0.598, 4.122, 16.323], [0.709, 0.773, 13.686], [9.093, 1.054, 14.096], [9.71, 7.94, 15.404], [8.026, 10.075, 12.623], [4.767, 5.459, 13.425], [5.992, 0.949, 15.075]]}, "notes_on_the_results": {"known_limit": "Where our DFT code holds a lanthanide's 4f shell in the core, it uses pslibrary's PAW files with an added f projector. That projector was set by agreement with VASP, so a repeat in VASP isn't wholly independent. "}, "run_times": ["melt and quench of 2 cells with the learned potential PET-MAD, 64 runs (164 atoms): 2,552 to 5,030 s each on 4 vCPUs (AMD EPYC, Intel Xeon).", "r²SCAN relaxation in our DFT code, 128 runs (164 atoms): 147 to 1,136 s each on 16 vCPUs (AMD EPYC, Intel Xeon).", "HSE06 single point in our DFT code, 4 runs (164 atoms): 464 to 1,301 s each on 16 vCPUs (AMD EPYC, Intel Xeon)."]}